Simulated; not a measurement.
{"formula": "BaSr2CaNi", "space_group": "P4/mmm", "property": "Bader charges", "method": {"name": "r²SCAN, with Bader's analysis of the density", "program": "our DFT code", "known_error": "In our tests on over 100 crystals, our DFT code's and VASP's mean charges of an element differed by 0.01 e in the median, and by about 0.3 e at most, in perchlorates, where our DFT code's match a calculation with all the electrons."}, "notes": ["A Bader charge is not an oxidation state: in a salt it's usually smaller, and in an alloy it also counts how the atoms share the space.", "Our own script averages the atoms' charges, and gives any maximum of the density on a bond between two like atoms of a non-metal or metalloid to those atoms.", "The remaining notes are on the crystal's structure and ground state.", "r²SCAN can give a metal moments that are too large, or that the real one lacks, and can choose the wrong order."], "caution": "Some of these results are doubtful; see the notes after them.", "values": {"mean_charges_e": null}, "structure": {"cell": {"a": 6.035, "c": 5.836}, "sites": [["Ba", "1a", 0, 0, 0], ["Sr", "2e", 0, 0.5, 0.5], ["Ca", "1c", 0.5, 0.5, 0], ["Ni", "1d", 0.5, 0.5, 0.5]], "relaxed_in": "r²SCAN", "starting_structure": "a calculated one from the Alexandria database"}, "ground_state": {"method": "r²SCAN", "program": "our DFT code", "energy_above_hull_meV_per_atom": 93, "magnetic_order": "ferromagnetic"}, "notes_on_the_results": {"notes": ["A run for this analysis departs from the ground state's: a moment differs by 0.36 μB. So one of the two isn't converged, or they are in different states. For that reason its figures, which follow, don't count as the crystal's values.", "Bader charges, in e, as each element's mean: Ba +0.52, Sr +0.93, Ca +0.56 and Ni −2.69.", "The density has maxima away from the nuclei, whose 0.25 electrons per formula unit belong to no atom.", "The atoms' regions have mean volumes, in Å³, of: Ba 49.2, Sr 31.3, Ca 35.6 and Ni 59.6. They leave out 3% of the cell, where the density is under 0.001 electrons per bohr³ or belongs to no atom."]}, "run_times": {"this_property": ["Our DFT code, r²SCAN single point with Bader charges, 2 runs (5 atoms, 384 k-points, spin-polarised): 1.7 to 3.0 min each on 4 vCPUs (Intel Xeon)."]}}